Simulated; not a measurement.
{"formula": "AgBO2", "space_group": "I-42d", "property": "spin–orbit splittings at the band edges", "method": {"name": "r²SCAN with spin–orbit coupling", "program": "dft", "known_error": "In our tests on 11 semiconductors with no atom heavier than tellurium, r²SCAN's split-off energies were typically 5% under the measured ones (in Carrier and Wei, arXiv:cond-mat/0403409), while its gaps are usually too narrow, and its spin splittings have had only one test against measurement (Sakano et al., arXiv:1205.3005)."}, "notes": ["The bands, and so the gap, were made self-consistent with spin–orbit coupling, with no atom moved.", "Coordinates of k are in the reciprocal axes of the conventional cell.", "The remaining notes are on the crystal's structure and ground state.", "r²SCAN puts Cu's and Ag's filled d levels too high, so such a compound's gap is typically 0.8 to 1.5 eV too narrow, and can close."], "caution": "The crystal's structure or ground state is in some doubt; see the notes after the results.", "values": {"r²SCAN_gap_without_the_coupling_eV": 1.73, "r²SCAN_gap_with_the_coupling_eV": 1.66, "valence_top_at": "near k = (0.38, 0.37, 0)", "conduction_bottom_at": "Γ", "valence_spin_splitting_meV": 94, "conduction_spin_splitting_meV": 0, "conduction_spin_splitting_coefficient_α_eV_Å": "under 0.05"}, "structure": {"cell": {"a": 4.671, "c": 6.761}, "sites": [["Ag", "4a", 0, 0, 0], ["B", "4b", 0, 0, 0.5], ["O", "8d", 0.4108, 0.25, 0.125]], "relaxed_in": "r²SCAN", "starting_structure": "a guess, made by putting other elements into a known structure and scaling its cell"}, "ground_state": {"method": "r²SCAN", "program": "dft", "energy_above_hull_meV_per_atom": 133, "magnetic_order": "none"}, "notes_on_the_results": {"notes": ["Without the coupling, neither edge is a threefold level that lies clear of the other bands, so no split-off energy is given.", "Spins at the valence edge: the band's two branches lie 94 meV apart. The edge is a valley away from the k-points at which time reversal makes them meet, so it has no linear coefficient. Of such points the band comes nearest to the edge at the zone-boundary point k = (0.5, 0.5, 0), 106 meV lower, near which its branches part by 2αk, with α of 0.84 eV Å along [1 1 0] and next to nothing across it.", "Spins at the conduction edge: the band's two branches lie within 1 meV of each other. Near Γ they have no splitting that is linear in k, or one with a coefficient under 0.05 eV Å. The fit gives about 0.013, which is too small to be resolved here.", "The remaining notes are on the crystal's structure and ground state.", "The crystal's relaxation moved far from the starting structure.", "Another structure of this formula, one from the Materials Project in space group Pbcn, lies 133 meV per atom below the crystal."]}, "run_times": {"this_property": ["r²SCAN+SOC single point with band energies (8 atoms, 5×5×5 k-mesh, with a search for the band edges over many further k-points): 9 s on 16 vCPUs (AMD EPYC)."]}}